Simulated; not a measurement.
{"material": "amorphous La₀.₉Ti₀.₁O₀.₉₄N₀.₄ on 4H-SiC", "family": "amorphous insulators on GaN and silicon carbide", "design": {"channel": "4H-SiC", "host": "La", "guest": "Ti", "share": 0.1, "nitrogen": 0.3}, "what": "one periodic stack of partly crystallised La₀.₉Ti₀.₁O₀.₉₄N₀.₄ and 4H-SiC(0001), with two interfaces", "formula": "La35Ti4C120H24N19O44Si120", "method": "Quenched from the melt with the learned potential PET-MAD, and partly relaxed in r²SCAN with the channel's inner planes held. The barriers use this stack's line-up, HSE06 edges for the channel, and dielectric-dependent PBE0 edges for the vibrating glass. The channel is two mirrored halves, whose backs are capped with hydrogen and face each other across a gap.", "check_against_measurements": {"summary": "Barriers for holes were compared with 18 photoemission values from three groups, mostly of simple oxides on GaN. A change of insulator within one group's values was 0.63 eV off, against 1.03 eV for predicting no change, but among the metal oxides alone it was hardly better than predicting no change. Barriers for electrons failed the same check (1.6 eV off, no better than no change), and oxynitrides, the interface's own dipole and the other properties are unchecked.", "properties": {"barrier for holes": {"bar": "missed, with an error in a change of 0.63 eV, where 0.5 was allowed and predicting no change gives 1.03", "least_change_taken_as_resolved": "0.65 eV"}}, "failed": {"barrier for electrons": "an error in a change of 1.63 eV, against a bar of 0.50 and 1.60 for predicting no change"}}, "known_limit": "Against 12 measured cases on GaN and SiC, ten of this method's conduction edges were within about 0.8 eV, as often high as low. MgO's was about 3 eV too low, and that of an oxide of Al and Ti 1.5 eV too high. So a change in the barrier for electrons between insulators was no better than predicting none.", "caveats": ["By our own rule, a cell is partly crystallised if its cations' strongest Bragg peak is over half a perfect crystal's. Glassy ones have 0.15 to 0.4 of it, and some lie between.", "The hybrid's gaps of these glasses can miss those of real films by about 2 eV either way. Silica's is 9.9 eV against a measured 8.9 (Afanas'ev and Stesmans, 2000), and MgO's barriers on GaN are 2.3 eV for holes and 0.1 for electrons, against a measured 1.2 and 2.8 (Supardan and colleagues, 2019)."], "quench_ps": 13.8, "partly_crystallised": true, "strongest_bragg_peak_of_the_cations": 0.552, "barriers_ev": {"electrons": -0.678, "holes": 0.734}, "r2scan_gap_at_one_k_point_ev": 1.991, "largest_force_left_ev_angstrom": 0.175, "structure_from_learned_potential": {"lattice_angstrom": [[9.228, 5.328, 0.0], [-9.228, 5.328, 0.0], [0.0, 0.0, 48.777]], "sites_fractional": [["Si", 0.9958, 0.4994, 0.5616], ["Si", 0.1875, 0.8316, 0.5579], ["Si", 0.008, 0.0018, 0.5641], ["Si", 0.1601, 0.3375, 0.5623], ["Si", 0.3297, 0.6845, 0.5586], ["Si", 0.3418, 0.1593, 0.5628], ["Si", 0.4912, 0.4936, 0.5659], ["Si", 0.6567, 0.8224, 0.5615], ["Si", 0.4749, 0.9751, 0.559], ["Si", 0.6651, 0.3339, 0.5633], ["Si", 0.8317, 0.6659, 0.5656], ["Si", 0.8243, 0.1575, 0.5661], ["C", 0.1573, 0.6572, 0.5453], ["C", 0.3318, 0.0009, 0.5446], ["C", 0.1714, 0.1708, 0.5511], ["C", 0.3302, 0.5067, 0.5511], ["C", 0.5031, 0.8313, 0.5454], ["C", 0.499, 0.3331, 0.55], ["C", 0.6631, 0.6597, 0.5505], ["C", 0.8329, 0.9939, 0.5516], ["C", 0.6553, 0.1563, 0.5521], ["C", 0.8302, 0.4995, 0.5498], ["C", 0.0081, 0.8326, 0.552], ["C", 0.9895, 0.3274, 0.5499], ["Si", 0.1646, 0.6645, 0.5082], ["Si", 0.3334, 0.0011, 0.5079], ["Si", 0.1677, 0.1675, 0.5112], ["Si", 0.3334, 0.5016, 0.511], ["Si", 0.5011, 0.8331, 0.5083], ["Si", 0.5001, 0.334, 0.5111], ["Si", 0.6658, 0.6644, 0.5113], ["Si", 0.8337, 0.9994, 0.5115], ["Si", 0.6645, 0.1647, 0.5113], ["Si", 0.8322, 0.5002, 0.5109], ["Si", 0.0013, 0.8331, 0.5112], ["Si", 0.9975, 0.3317, 0.5109], ["C", 0.1667, 0.5, 0.4974], ["C", 0.3333, 0.8333, 0.4974], ["C", 0.1667, 1.0, 0.4974], ["C", 0.3333, 0.3333, 0.4974], ["C", 0.5, 0.6667, 0.4974], ["C", 0.5, 0.1667, 0.4974], ["C", 0.6667, 0.5, 0.4974], ["C", 0.8333, 0.8333, 0.4974], ["C", 0.6667, 1.0, 0.4974], ["C", 0.8333, 0.3333, 0.4974], ["C", 0.0, 0.6667, 0.4974], ["C", 0.0, 0.1667, 0.4974], ["Si", 0.1667, 0.5, 0.4586], ["Si", 0.3333, 0.8333, 0.4586], ["Si", 0.1667, 1.0, 0.4586], ["Si", 0.3333, 0.3333, 0.4586], ["Si", 0.5, 0.6667, 0.4586], ["Si", 0.5, 0.1667, 0.4586], ["Si", 0.6667, 0.5, 0.4586], ["Si", 0.8333, 0.8333, 0.4586], ["Si", 0.6667, 1.0, 0.4586], ["Si", 0.8333, 0.3333, 0.4586], ["Si", 0.0, 0.6667, 0.4586], ["Si", 0.0, 0.1667, 0.4586], ["C", 0.1667, 0.6667, 0.4457], ["C", 0.3333, 0.0, 0.4457], ["C", 0.1667, 0.1667, 0.4457], ["C", 0.3333, 0.5, 0.4457], ["C", 0.5, 0.8333, 0.4457], ["C", 0.5, 0.3333, 0.4457], ["C", 0.6667, 0.6667, 0.4457], ["C", 0.8333, 0.0, 0.4457], ["C", 0.6667, 0.1667, 0.4457], ["C", 0.8333, 0.5, 0.4457], ["C", 0.0, 0.8333, 0.4457], ["C", 0.0, 0.3333, 0.4457], ["Si", 0.1667, 0.6667, 0.407], ["Si", 0.3333, 0.0, 0.407], ["Si", 0.1667, 0.1667, 0.407], ["Si", 0.3333, 0.5, 0.407], ["Si", 0.5, 0.8333, 0.407], ["Si", 0.5, 0.3333, 0.407], ["Si", 0.6667, 0.6667, 0.407], ["Si", 0.8333, 0.0, 0.407], ["Si", 0.6667, 0.1667, 0.407], ["Si", 0.8333, 0.5, 0.407], ["Si", 0.0, 0.8333, 0.407], ["Si", 0.0, 0.3333, 0.407], ["C", 1.0, 0.5, 0.3942], ["C", 0.1667, 0.8333, 0.3942], ["C", 0.0, 0.0, 0.3942], ["C", 0.1667, 0.3333, 0.3942], ["C", 0.3333, 0.6667, 0.3942], ["C", 0.3333, 0.1667, 0.3942], ["C", 0.5, 0.5, 0.3942], ["C", 0.6667, 0.8333, 0.3942], ["C", 0.5, 1.0, 0.3942], ["C", 0.6667, 0.3333, 0.3942], ["C", 0.8333, 0.6667, 0.3942], ["C", 0.8333, 0.1667, 0.3942], ["Si", 1.0, 0.5, 0.3554], ["Si", 0.1667, 0.8333, 0.3554], ["Si", 0.0, 0.0, 0.3554], ["Si", 0.1667, 0.3333, 0.3554], ["Si", 0.3333, 0.6667, 0.3554], ["Si", 0.3333, 0.1667, 0.3554], ["Si", 0.5, 0.5, 0.3554], ["Si", 0.6667, 0.8333, 0.3554], ["Si", 0.5, 1.0, 0.3554], ["Si", 0.6667, 0.3333, 0.3554], ["Si", 0.8333, 0.6667, 0.3554], ["Si", 0.8333, 0.1667, 0.3554], ["C", 0.1667, 0.6667, 0.3424], ["C", 0.3333, 0.0, 0.3424], ["C", 0.1667, 0.1667, 0.3424], ["C", 0.3333, 0.5, 0.3424], ["C", 0.5, 0.8333, 0.3424], ["C", 0.5, 0.3333, 0.3424], ["C", 0.6667, 0.6667, 0.3424], ["C", 0.8333, 0.0, 0.3424], ["C", 0.6667, 0.1667, 0.3424], ["C", 0.8333, 0.5, 0.3424], ["C", 0.0, 0.8333, 0.3424], ["C", 0.0, 0.3333, 0.3424], ["H", 0.1667, 0.6667, 0.3205], ["H", 0.3333, 0.0, 0.3205], ["H", 0.1667, 0.1667, 0.3205], ["H", 0.3333, 0.5, 0.3205], ["H", 0.5, 0.8333, 0.3205], ["H", 0.5, 0.3333, 0.3205], ["H", 0.6667, 0.6667, 0.3205], ["H", 0.8333, 0.0, 0.3205], ["H", 0.6667, 0.1667, 0.3205], ["H", 0.8333, 0.5, 0.3205], ["H", 0.0, 0.8333, 0.3205], ["H", 0.0, 0.3333, 0.3205], ["Si", 0.0019, 0.5083, 0.0001], ["Si", 0.1674, 0.8596, 0.0031], ["Si", 0.0228, 0.0046, 0.004], ["Si", 0.1697, 0.3369, 0.9979], ["Si", 0.3388, 0.6727, 0.9986], ["Si", 0.3151, 0.1471, 0.0018], ["Si", 0.4996, 0.4996, 0.9974], ["Si", 0.6723, 0.8383, 0.997], ["Si", 0.4948, 0.0009, 0.9987], ["Si", 0.6681, 0.3329, 0.9979], ["Si", 0.8335, 0.6716, 0.0006], ["Si", 0.8388, 0.1693, 0.9985], ["C", 0.1701, 0.6799, 0.0104], ["C", 0.3391, 0.003, 0.0166], ["C", 0.1711, 0.1785, 0.0154], ["C", 0.335, 0.5035, 0.0114], ["C", 0.5046, 0.8378, 0.0117], ["C", 0.4947, 0.3272, 0.0097], ["C", 0.6645, 0.6666, 0.0118], ["C", 0.8443, 0.0033, 0.011], ["C", 0.6689, 0.1667, 0.0114], ["C", 0.832, 0.5021, 0.0122], ["C", 0.9946, 0.8297, 0.0165], ["C", 0.0038, 0.3402, 0.0119], ["Si", 0.1677, 0.6696, 0.051], ["Si", 0.3348, 0.0005, 0.0535], ["Si", 0.1675, 0.1696, 0.053], ["Si", 0.334, 0.5007, 0.0508], ["Si", 0.5011, 0.834, 0.0507], ["Si", 0.4987, 0.3318, 0.0506], ["Si", 0.6655, 0.6666, 0.0509], ["Si", 0.835, 0.0004, 0.051], ["Si", 0.667, 0.1666, 0.0507], ["Si", 0.8327, 0.4997, 0.0513], ["Si", 0.9986, 0.8322, 0.0537], ["Si", 0.0006, 0.3343, 0.051], ["C", 0.1667, 0.5, 0.0644], ["C", 0.3333, 0.8333, 0.0644], ["C", 0.1667, 1.0, 0.0644], ["C", 0.3333, 0.3333, 0.0644], ["C", 0.5, 0.6667, 0.0644], ["C", 0.5, 0.1667, 0.0644], ["C", 0.6667, 0.5, 0.0644], ["C", 0.8333, 0.8333, 0.0644], ["C", 0.6667, 1.0, 0.0644], ["C", 0.8333, 0.3333, 0.0644], ["C", 0.0, 0.6667, 0.0644], ["C", 0.0, 0.1667, 0.0644], ["Si", 0.1667, 0.5, 0.1032], ["Si", 0.3333, 0.8333, 0.1032], ["Si", 0.1667, 1.0, 0.1032], ["Si", 0.3333, 0.3333, 0.1032], ["Si", 0.5, 0.6667, 0.1032], ["Si", 0.5, 0.1667, 0.1032], ["Si", 0.6667, 0.5, 0.1032], ["Si", 0.8333, 0.8333, 0.1032], ["Si", 0.6667, 1.0, 0.1032], ["Si", 0.8333, 0.3333, 0.1032], ["Si", 0.0, 0.6667, 0.1032], ["Si", 0.0, 0.1667, 0.1032], ["C", 0.1667, 0.6667, 0.1162], ["C", 0.3333, 0.0, 0.1162], ["C", 0.1667, 0.1667, 0.1162], ["C", 0.3333, 0.5, 0.1162], ["C", 0.5, 0.8333, 0.1162], ["C", 0.5, 0.3333, 0.1162], ["C", 0.6667, 0.6667, 0.1162], ["C", 0.8333, 0.0, 0.1162], ["C", 0.6667, 0.1667, 0.1162], ["C", 0.8333, 0.5, 0.1162], ["C", 0.0, 0.8333, 0.1162], ["C", 0.0, 0.3333, 0.1162], ["Si", 0.1667, 0.6667, 0.1549], ["Si", 0.3333, 0.0, 0.1549], ["Si", 0.1667, 0.1667, 0.1549], ["Si", 0.3333, 0.5, 0.1549], ["Si", 0.5, 0.8333, 0.1549], ["Si", 0.5, 0.3333, 0.1549], ["Si", 0.6667, 0.6667, 0.1549], ["Si", 0.8333, 0.0, 0.1549], ["Si", 0.6667, 0.1667, 0.1549], ["Si", 0.8333, 0.5, 0.1549], ["Si", 0.0, 0.8333, 0.1549], ["Si", 0.0, 0.3333, 0.1549], ["C", 1.0, 0.5, 0.1677], ["C", 0.1667, 0.8333, 0.1677], ["C", 0.0, 0.0, 0.1677], ["C", 0.1667, 0.3333, 0.1677], ["C", 0.3333, 0.6667, 0.1677], ["C", 0.3333, 0.1667, 0.1677], ["C", 0.5, 0.5, 0.1677], ["C", 0.6667, 0.8333, 0.1677], ["C", 0.5, 1.0, 0.1677], ["C", 0.6667, 0.3333, 0.1677], ["C", 0.8333, 0.6667, 0.1677], ["C", 0.8333, 0.1667, 0.1677], ["Si", 1.0, 0.5, 0.2065], ["Si", 0.1667, 0.8333, 0.2065], ["Si", 0.0, 0.0, 0.2065], ["Si", 0.1667, 0.3333, 0.2065], ["Si", 0.3333, 0.6667, 0.2065], ["Si", 0.3333, 0.1667, 0.2065], ["Si", 0.5, 0.5, 0.2065], ["Si", 0.6667, 0.8333, 0.2065], ["Si", 0.5, 1.0, 0.2065], ["Si", 0.6667, 0.3333, 0.2065], ["Si", 0.8333, 0.6667, 0.2065], ["Si", 0.8333, 0.1667, 0.2065], ["C", 0.1667, 0.6667, 0.2194], ["C", 0.3333, 0.0, 0.2194], ["C", 0.1667, 0.1667, 0.2194], ["C", 0.3333, 0.5, 0.2194], ["C", 0.5, 0.8333, 0.2194], ["C", 0.5, 0.3333, 0.2194], ["C", 0.6667, 0.6667, 0.2194], ["C", 0.8333, 0.0, 0.2194], ["C", 0.6667, 0.1667, 0.2194], ["C", 0.8333, 0.5, 0.2194], ["C", 0.0, 0.8333, 0.2194], ["C", 0.0, 0.3333, 0.2194], ["H", 0.1667, 0.6667, 0.2413], ["H", 0.3333, 0.0, 0.2413], ["H", 0.1667, 0.1667, 0.2413], ["H", 0.3333, 0.5, 0.2413], ["H", 0.5, 0.8333, 0.2413], ["H", 0.5, 0.3333, 0.2413], ["H", 0.6667, 0.6667, 0.2413], ["H", 0.8333, 0.0, 0.2413], ["H", 0.6667, 0.1667, 0.2413], ["H", 0.8333, 0.5, 0.2413], ["H", 0.0, 0.8333, 0.2413], ["H", 0.0, 0.3333, 0.2413], ["La", 0.3236, 0.699, 0.868], ["N", 0.8396, 0.679, 0.6008], ["O", 0.3103, 0.6623, 0.7043], ["La", 0.5494, 0.7242, 0.8068], ["O", 0.7795, 0.82, 0.9074], ["O", 0.5478, 0.6984, 0.7549], ["La", 0.721, 0.9356, 0.8746], ["La", 0.3903, 0.64, 0.6222], ["O", 0.6446, 0.3241, 0.847], ["La", 0.9898, 0.3563, 0.6296], ["O", 0.0366, 0.7785, 0.9216], ["O", 0.3475, 0.1982, 0.7805], ["O", 0.4979, 0.4951, 0.9636], ["O", 0.4202, 0.8236, 0.9092], ["N", 0.9313, 0.3694, 0.6907], ["O", 0.7677, 0.8382, 0.6939], ["O", 0.7665, 0.5514, 0.6812], ["O", 0.8196, 0.5739, 0.8831], ["O", 0.0258, 0.667, 0.81], ["O", 0.5713, 0.2604, 0.6532], ["La", 0.6419, 0.1388, 0.9355], ["O", 0.987, 0.7664, 0.7175], ["O", 0.6753, 0.3418, 0.597], ["O", 0.0078, 0.5137, 0.9658], ["O", 0.0026, 0.154, 0.7201], ["La", 0.3258, 0.4468, 0.6905], ["La", 0.9427, 0.0872, 0.8077], ["La", 0.9279, 0.941, 0.9437], ["O", 0.4316, 0.331, 0.7153], ["La", 0.8556, 0.371, 0.8696], ["Ti", 0.8699, 0.7457, 0.6882], ["La", 0.5697, 0.4916, 0.8639], ["N", 0.6869, 0.8477, 0.9625], ["Ti", 0.3403, 0.299, 0.8124], ["La", 0.1031, 0.4867, 0.8106], ["N", 0.7381, 0.4139, 0.7574], ["La", 0.0029, 0.8312, 0.8786], ["N", 0.5483, 0.7158, 0.8555], ["La", 0.4604, 0.1113, 0.8698], ["O", 0.3509, 0.2474, 0.8496], ["O", 0.5003, 0.6166, 0.6622], ["La", 0.6636, 0.2229, 0.8036], ["O", 0.1507, 0.3464, 0.5959], ["La", 0.5232, 0.6866, 0.9336], ["N", 0.5036, 0.4803, 0.808], ["La", 0.2525, 0.8868, 0.8109], ["La", 0.5334, 0.4403, 0.7579], ["O", 0.5264, 0.2608, 0.9096], ["N", 0.8489, 0.1786, 0.9632], ["O", 0.9148, 0.1295, 0.6555], ["N", 0.8118, 0.148, 0.6013], ["La", 0.8074, 0.9445, 0.623], ["La", 0.6536, 0.3051, 0.6958], ["Ti", 0.8941, 0.1747, 0.6912], ["La", 0.9465, 0.6732, 0.7672], ["O", 0.9978, 0.8056, 0.6597], ["O", 0.2204, 0.3831, 0.6504], ["La", 0.6588, 0.5013, 0.629], ["La", 0.1718, 0.0463, 0.7453], ["O", 0.8587, 0.6996, 0.9675], ["O", 0.1234, 0.4757, 0.8608], ["N", 0.3287, 0.8253, 0.584], ["Ti", 0.0056, 0.344, 0.9504], ["O", 0.0837, 0.5324, 0.7595], ["O", 0.129, 0.1034, 0.9072], ["N", 0.4522, 0.9998, 0.965], ["La", 0.8859, 0.3055, 0.7455], ["O", 0.9329, 0.3719, 0.9173], ["N", 0.3585, 0.1211, 0.5963], ["O", 0.9452, 0.0096, 0.8541], ["N", 0.1636, 0.9996, 0.9775], ["O", 0.3714, 0.4365, 0.8977], ["O", 0.0194, 0.5299, 0.5946], ["La", 0.8343, 0.5411, 0.9328], ["N", 0.4648, 0.475, 0.6011], ["La", 0.2461, 0.2255, 0.619], ["O", 0.8735, 0.2752, 0.8262], ["La", 0.3393, 0.2748, 0.934], ["O", 0.5441, 0.8963, 0.6421], ["N", 0.777, 0.0993, 0.775], ["La", 0.5547, 0.1046, 0.6178], ["O", 0.3382, 0.6725, 0.9649], ["O", 0.2278, 0.868, 0.8617], ["O", 0.1463, 0.6279, 0.6449], ["La", 0.3198, 0.7155, 0.7529], ["La", 0.0812, 0.6224, 0.6885], ["O", 0.025, 0.0114, 0.5982], ["La", 0.1576, 0.2644, 0.8702], ["N", 0.3272, 0.7096, 0.8038], ["La", 0.0759, 0.7654, 0.6166], ["N", 0.166, 0.2943, 0.8157], ["O", 0.6123, 0.8032, 0.5942], ["O", 0.6849, 0.1262, 0.8853], ["N", 0.1619, 0.3191, 0.9625], ["N", 0.7057, 0.0874, 0.7059], ["La", 0.5529, 0.8446, 0.685], ["O", 0.2181, 0.8644, 0.7608], ["La", 0.2554, 0.8129, 0.9428], ["La", 0.7782, 0.9306, 0.7429], ["O", 0.681, 0.344, 0.9644], ["O", 0.4892, 0.0279, 0.8263], ["N", 0.9685, 0.9325, 0.7708]]}, "structure_after_r2scan": {"lattice_angstrom": [[9.228, 5.328, 0.0], [-9.228, 5.328, 0.0], [0.0, 0.0, 48.777]], "sites_fractional": [["Si", 0.9976, 0.4996, 0.5616], ["Si", 0.1876, 0.8317, 0.5577], ["Si", 0.0082, 0.0017, 0.5636], ["Si", 0.1614, 0.3367, 0.5623], ["Si", 0.3301, 0.6847, 0.558], ["Si", 0.3421, 0.1582, 0.5626], ["Si", 0.4931, 0.4928, 0.5653], ["Si", 0.6577, 0.8226, 0.5614], ["Si", 0.4761, 0.9748, 0.5585], ["Si", 0.6666, 0.3341, 0.5631], ["Si", 0.8319, 0.6656, 0.5651], ["Si", 0.8258, 0.1581, 0.5663], ["C", 0.1575, 0.6573, 0.5453], ["C", 0.3326, 0.0007, 0.5445], ["C", 0.172, 0.1704, 0.5508], ["C", 0.3311, 0.5058, 0.5511], ["C", 0.5042, 0.8309, 0.5453], ["C", 0.4998, 0.332, 0.5498], ["C", 0.6636, 0.6598, 0.5502], ["C", 0.8333, 0.9941, 0.5515], ["C", 0.6572, 0.157, 0.552], ["C", 0.8317, 0.4994, 0.5497], ["C", 0.0076, 0.8324, 0.5517], ["C", 0.9916, 0.3278, 0.55], ["Si", 0.1644, 0.6643, 0.5082], ["Si", 0.3334, 0.0011, 0.5078], ["Si", 0.168, 0.1676, 0.5112], ["Si", 0.3335, 0.502, 0.5109], ["Si", 0.5014, 0.8331, 0.5082], ["Si", 0.5003, 0.3337, 0.511], ["Si", 0.666, 0.6643, 0.5112], ["Si", 0.8337, 0.9993, 0.5115], ["Si", 0.6643, 0.1642, 0.5114], ["Si", 0.8325, 0.5001, 0.5109], ["Si", 0.0017, 0.8328, 0.5111], ["Si", 0.9976, 0.3316, 0.511], ["C", 0.1667, 0.5, 0.4974], ["C", 0.3333, 0.8333, 0.4974], ["C", 0.1667, 1.0, 0.4974], ["C", 0.3333, 0.3333, 0.4974], ["C", 0.5, 0.6667, 0.4974], ["C", 0.5, 0.1667, 0.4974], ["C", 0.6667, 0.5, 0.4974], ["C", 0.8333, 0.8333, 0.4974], ["C", 0.6667, 1.0, 0.4974], ["C", 0.8333, 0.3333, 0.4974], ["C", 0.0, 0.6667, 0.4974], ["C", 0.0, 0.1667, 0.4974], ["Si", 0.1667, 0.5, 0.4586], ["Si", 0.3333, 0.8333, 0.4586], ["Si", 0.1667, 1.0, 0.4586], ["Si", 0.3333, 0.3333, 0.4586], ["Si", 0.5, 0.6667, 0.4586], ["Si", 0.5, 0.1667, 0.4586], ["Si", 0.6667, 0.5, 0.4586], ["Si", 0.8333, 0.8333, 0.4586], ["Si", 0.6667, 1.0, 0.4586], ["Si", 0.8333, 0.3333, 0.4586], ["Si", 0.0, 0.6667, 0.4586], ["Si", 0.0, 0.1667, 0.4586], ["C", 0.1667, 0.6667, 0.4457], ["C", 0.3333, 0.0, 0.4457], ["C", 0.1667, 0.1667, 0.4457], ["C", 0.3333, 0.5, 0.4457], ["C", 0.5, 0.8333, 0.4457], ["C", 0.5, 0.3333, 0.4457], ["C", 0.6667, 0.6667, 0.4457], ["C", 0.8333, 0.0, 0.4457], ["C", 0.6667, 0.1667, 0.4457], ["C", 0.8333, 0.5, 0.4457], ["C", 0.0, 0.8333, 0.4457], ["C", 0.0, 0.3333, 0.4457], ["Si", 0.1667, 0.6667, 0.407], ["Si", 0.3333, 0.0, 0.407], ["Si", 0.1667, 0.1667, 0.407], ["Si", 0.3333, 0.5, 0.407], ["Si", 0.5, 0.8333, 0.407], ["Si", 0.5, 0.3333, 0.407], ["Si", 0.6667, 0.6667, 0.407], ["Si", 0.8333, 0.0, 0.407], ["Si", 0.6667, 0.1667, 0.407], ["Si", 0.8333, 0.5, 0.407], ["Si", 0.0, 0.8333, 0.407], ["Si", 0.0, 0.3333, 0.407], ["C", 1.0, 0.5, 0.3942], ["C", 0.1667, 0.8333, 0.3942], ["C", 0.0, 0.0, 0.3942], ["C", 0.1667, 0.3333, 0.3942], ["C", 0.3333, 0.6667, 0.3942], ["C", 0.3333, 0.1667, 0.3942], ["C", 0.5, 0.5, 0.3942], ["C", 0.6667, 0.8333, 0.3942], ["C", 0.5, 1.0, 0.3942], ["C", 0.6667, 0.3333, 0.3942], ["C", 0.8333, 0.6667, 0.3942], ["C", 0.8333, 0.1667, 0.3942], ["Si", 1.0, 0.5, 0.3554], ["Si", 0.1667, 0.8333, 0.3554], ["Si", 0.0, 0.0, 0.3554], ["Si", 0.1667, 0.3333, 0.3554], ["Si", 0.3333, 0.6667, 0.3554], ["Si", 0.3333, 0.1667, 0.3554], ["Si", 0.5, 0.5, 0.3554], ["Si", 0.6667, 0.8333, 0.3554], ["Si", 0.5, 1.0, 0.3554], ["Si", 0.6667, 0.3333, 0.3554], ["Si", 0.8333, 0.6667, 0.3554], ["Si", 0.8333, 0.1667, 0.3554], ["C", 0.1667, 0.6667, 0.3424], ["C", 0.3333, 0.0, 0.3424], ["C", 0.1667, 0.1667, 0.3424], ["C", 0.3333, 0.5, 0.3424], ["C", 0.5, 0.8333, 0.3424], ["C", 0.5, 0.3333, 0.3424], ["C", 0.6667, 0.6667, 0.3424], ["C", 0.8333, 0.0, 0.3424], ["C", 0.6667, 0.1667, 0.3424], ["C", 0.8333, 0.5, 0.3424], ["C", 0.0, 0.8333, 0.3424], ["C", 0.0, 0.3333, 0.3424], ["H", 0.1667, 0.6667, 0.3205], ["H", 0.3333, 0.0, 0.3205], ["H", 0.1667, 0.1667, 0.3205], ["H", 0.3333, 0.5, 0.3205], ["H", 0.5, 0.8333, 0.3205], ["H", 0.5, 0.3333, 0.3205], ["H", 0.6667, 0.6667, 0.3205], ["H", 0.8333, 0.0, 0.3205], ["H", 0.6667, 0.1667, 0.3205], ["H", 0.8333, 0.5, 0.3205], ["H", 0.0, 0.8333, 0.3205], ["H", 0.0, 0.3333, 0.3205], ["Si", 0.0013, 0.5064, 0.0001], ["Si", 0.1669, 0.8574, 0.0031], ["Si", 0.0215, 0.0041, 0.0042], ["Si", 0.1697, 0.3353, 0.9984], ["Si", 0.3376, 0.6697, 0.9986], ["Si", 0.314, 0.146, 0.0024], ["Si", 0.4993, 0.4981, 0.9978], ["Si", 0.6704, 0.8378, 0.997], ["Si", 0.4913, 0.9975, 0.999], ["Si", 0.6665, 0.331, 0.9979], ["Si", 0.8329, 0.6698, 0.0007], ["Si", 0.8377, 0.1678, 0.9988], ["C", 0.1695, 0.6772, 0.0105], ["C", 0.3373, 0.0014, 0.0167], ["C", 0.1702, 0.177, 0.0157], ["C", 0.335, 0.502, 0.0117], ["C", 0.5026, 0.8356, 0.0118], ["C", 0.4946, 0.3265, 0.0099], ["C", 0.6644, 0.6662, 0.0117], ["C", 0.8423, 0.0019, 0.0111], ["C", 0.6669, 0.1648, 0.0113], ["C", 0.8316, 0.5005, 0.0121], ["C", 0.9941, 0.8289, 0.0162], ["C", 0.0029, 0.3387, 0.0121], ["Si", 0.1676, 0.6697, 0.051], ["Si", 0.3347, 0.0002, 0.0536], ["Si", 0.1674, 0.1695, 0.0531], ["Si", 0.334, 0.5005, 0.0508], ["Si", 0.5008, 0.8335, 0.0507], ["Si", 0.4982, 0.3311, 0.0506], ["Si", 0.6653, 0.6665, 0.0508], ["Si", 0.8351, 1.0, 0.051], ["Si", 0.6666, 0.1661, 0.0507], ["Si", 0.8325, 0.4993, 0.0512], ["Si", 0.9983, 0.8318, 0.0535], ["Si", 0.0005, 0.3342, 0.0511], ["C", 0.1667, 0.5, 0.0644], ["C", 0.3333, 0.8333, 0.0644], ["C", 0.1667, 1.0, 0.0644], ["C", 0.3333, 0.3333, 0.0644], ["C", 0.5, 0.6667, 0.0644], ["C", 0.5, 0.1667, 0.0644], ["C", 0.6667, 0.5, 0.0644], ["C", 0.8333, 0.8333, 0.0644], ["C", 0.6667, 1.0, 0.0644], ["C", 0.8333, 0.3333, 0.0644], ["C", 0.0, 0.6667, 0.0644], ["C", 0.0, 0.1667, 0.0644], ["Si", 0.1667, 0.5, 0.1032], ["Si", 0.3333, 0.8333, 0.1032], ["Si", 0.1667, 1.0, 0.1032], ["Si", 0.3333, 0.3333, 0.1032], ["Si", 0.5, 0.6667, 0.1032], ["Si", 0.5, 0.1667, 0.1032], ["Si", 0.6667, 0.5, 0.1032], ["Si", 0.8333, 0.8333, 0.1032], ["Si", 0.6667, 1.0, 0.1032], ["Si", 0.8333, 0.3333, 0.1032], ["Si", 0.0, 0.6667, 0.1032], ["Si", 0.0, 0.1667, 0.1032], ["C", 0.1667, 0.6667, 0.1162], ["C", 0.3333, 0.0, 0.1162], ["C", 0.1667, 0.1667, 0.1162], ["C", 0.3333, 0.5, 0.1162], ["C", 0.5, 0.8333, 0.1162], ["C", 0.5, 0.3333, 0.1162], ["C", 0.6667, 0.6667, 0.1162], ["C", 0.8333, 0.0, 0.1162], ["C", 0.6667, 0.1667, 0.1162], ["C", 0.8333, 0.5, 0.1162], ["C", 0.0, 0.8333, 0.1162], ["C", 0.0, 0.3333, 0.1162], ["Si", 0.1667, 0.6667, 0.1549], ["Si", 0.3333, 0.0, 0.1549], ["Si", 0.1667, 0.1667, 0.1549], ["Si", 0.3333, 0.5, 0.1549], ["Si", 0.5, 0.8333, 0.1549], ["Si", 0.5, 0.3333, 0.1549], ["Si", 0.6667, 0.6667, 0.1549], ["Si", 0.8333, 0.0, 0.1549], ["Si", 0.6667, 0.1667, 0.1549], ["Si", 0.8333, 0.5, 0.1549], ["Si", 0.0, 0.8333, 0.1549], ["Si", 0.0, 0.3333, 0.1549], ["C", 1.0, 0.5, 0.1677], ["C", 0.1667, 0.8333, 0.1677], ["C", 0.0, 0.0, 0.1677], ["C", 0.1667, 0.3333, 0.1677], ["C", 0.3333, 0.6667, 0.1677], ["C", 0.3333, 0.1667, 0.1677], ["C", 0.5, 0.5, 0.1677], ["C", 0.6667, 0.8333, 0.1677], ["C", 0.5, 1.0, 0.1677], ["C", 0.6667, 0.3333, 0.1677], ["C", 0.8333, 0.6667, 0.1677], ["C", 0.8333, 0.1667, 0.1677], ["Si", 1.0, 0.5, 0.2065], ["Si", 0.1667, 0.8333, 0.2065], ["Si", 0.0, 0.0, 0.2065], ["Si", 0.1667, 0.3333, 0.2065], ["Si", 0.3333, 0.6667, 0.2065], ["Si", 0.3333, 0.1667, 0.2065], ["Si", 0.5, 0.5, 0.2065], ["Si", 0.6667, 0.8333, 0.2065], ["Si", 0.5, 1.0, 0.2065], ["Si", 0.6667, 0.3333, 0.2065], ["Si", 0.8333, 0.6667, 0.2065], ["Si", 0.8333, 0.1667, 0.2065], ["C", 0.1667, 0.6667, 0.2194], ["C", 0.3333, 0.0, 0.2194], ["C", 0.1667, 0.1667, 0.2194], ["C", 0.3333, 0.5, 0.2194], ["C", 0.5, 0.8333, 0.2194], ["C", 0.5, 0.3333, 0.2194], ["C", 0.6667, 0.6667, 0.2194], ["C", 0.8333, 0.0, 0.2194], ["C", 0.6667, 0.1667, 0.2194], ["C", 0.8333, 0.5, 0.2194], ["C", 0.0, 0.8333, 0.2194], ["C", 0.0, 0.3333, 0.2194], ["H", 0.1667, 0.6667, 0.2413], ["H", 0.3333, 0.0, 0.2413], ["H", 0.1667, 0.1667, 0.2413], ["H", 0.3333, 0.5, 0.2413], ["H", 0.5, 0.8333, 0.2413], ["H", 0.5, 0.3333, 0.2413], ["H", 0.6667, 0.6667, 0.2413], ["H", 0.8333, 0.0, 0.2413], ["H", 0.6667, 0.1667, 0.2413], ["H", 0.8333, 0.5, 0.2413], ["H", 0.0, 0.8333, 0.2413], ["H", 0.0, 0.3333, 0.2413], ["La", 0.3176, 0.6679, 0.8691], ["N", 0.8393, 0.6793, 0.6002], ["O", 0.3268, 0.6556, 0.7046], ["La", 0.5418, 0.6974, 0.8079], ["O", 0.7725, 0.7984, 0.908], ["O", 0.5404, 0.6637, 0.7574], ["La", 0.7112, 0.9124, 0.8752], ["La", 0.3937, 0.635, 0.6207], ["O", 0.6305, 0.289, 0.8479], ["La", 0.992, 0.3523, 0.6293], ["O", 0.0337, 0.7653, 0.9208], ["O", 0.3611, 0.1703, 0.7821], ["O", 0.4985, 0.4912, 0.9639], ["O", 0.4257, 0.8195, 0.9083], ["N", 0.9382, 0.3541, 0.6944], ["O", 0.7589, 0.8134, 0.6963], ["O", 0.8113, 0.5614, 0.6799], ["O", 0.8083, 0.5472, 0.8832], ["O", 0.0175, 0.6392, 0.811], ["O", 0.5807, 0.2634, 0.6531], ["La", 0.639, 0.1222, 0.9369], ["O", 0.0184, 0.7895, 0.7141], ["O", 0.6769, 0.3425, 0.5967], ["O", 0.0073, 0.5094, 0.9657], ["O", 0.9924, 0.122, 0.7226], ["La", 0.3582, 0.4546, 0.6889], ["La", 0.9298, 0.0534, 0.8083], ["La", 0.928, 0.9288, 0.9431], ["O", 0.4607, 0.3358, 0.7141], ["La", 0.8497, 0.348, 0.8697], ["Ti", 0.8877, 0.757, 0.6863], ["La", 0.5541, 0.4585, 0.8638], ["N", 0.6836, 0.8494, 0.9622], ["Ti", 0.3296, 0.266, 0.8119], ["La", 0.0976, 0.4556, 0.8103], ["N", 0.744, 0.3991, 0.7567], ["La", 0.9866, 0.795, 0.8769], ["N", 0.5419, 0.6895, 0.8567], ["La", 0.4523, 0.078, 0.8715], ["O", 0.3279, 0.2074, 0.8491], ["O", 0.5217, 0.6195, 0.6586], ["La", 0.6496, 0.1811, 0.8049], ["O", 0.1545, 0.3457, 0.5961], ["La", 0.5253, 0.6805, 0.9346], ["N", 0.4899, 0.4517, 0.8106], ["La", 0.2483, 0.8569, 0.8121], ["La", 0.5329, 0.4136, 0.759], ["O", 0.5028, 0.2228, 0.9106], ["N", 0.8502, 0.1778, 0.9636], ["O", 0.908, 0.1206, 0.6563], ["N", 0.8147, 0.1483, 0.6014], ["La", 0.8146, 0.9381, 0.6228], ["La", 0.6678, 0.3063, 0.6956], ["Ti", 0.8966, 0.1596, 0.6927], ["La", 0.9484, 0.6492, 0.7677], ["O", 0.9808, 0.8427, 0.6549], ["O", 0.2284, 0.3878, 0.6511], ["La", 0.6601, 0.5017, 0.6283], ["La", 0.1528, 0.018, 0.7463], ["O", 0.8571, 0.6948, 0.9675], ["O", 0.1191, 0.444, 0.8602], ["N", 0.3298, 0.8254, 0.5833], ["Ti", 0.0079, 0.3398, 0.9505], ["O", 0.0838, 0.511, 0.759], ["O", 0.1172, 0.0991, 0.9108], ["N", 0.4441, 0.9911, 0.9654], ["La", 0.8817, 0.2787, 0.7471], ["O", 0.938, 0.3683, 0.9171], ["N", 0.3586, 0.1208, 0.5964], ["O", 0.9377, 0.9786, 0.8555], ["N", 0.1643, 0.0015, 0.9778], ["O", 0.3608, 0.41, 0.897], ["O", 0.0233, 0.5296, 0.5947], ["La", 0.8332, 0.5308, 0.9337], ["N", 0.4682, 0.4747, 0.6005], ["La", 0.2478, 0.2216, 0.6194], ["O", 0.8657, 0.243, 0.8273], ["La", 0.3362, 0.2625, 0.9359], ["O", 0.5315, 0.8913, 0.6417], ["N", 0.7588, 0.0624, 0.7766], ["La", 0.56, 0.105, 0.6175], ["O", 0.3368, 0.6672, 0.9649], ["O", 0.2168, 0.8365, 0.8623], ["O", 0.122, 0.6202, 0.6472], ["La", 0.3197, 0.6925, 0.7535], ["La", 0.0805, 0.603, 0.6913], ["O", 0.0265, 0.0111, 0.5976], ["La", 0.1469, 0.2342, 0.8722], ["N", 0.3187, 0.6798, 0.805], ["La", 0.0706, 0.7632, 0.6169], ["N", 0.1528, 0.2582, 0.8074], ["O", 0.6152, 0.8046, 0.5942], ["O", 0.6877, 0.11, 0.8875], ["N", 0.1648, 0.3191, 0.9631], ["N", 0.7068, 0.0773, 0.7067], ["La", 0.5582, 0.8453, 0.6835], ["O", 0.2145, 0.8382, 0.7621], ["La", 0.2567, 0.8064, 0.9419], ["La", 0.7655, 0.9004, 0.7436], ["O", 0.6759, 0.3374, 0.9643], ["O", 0.4906, 0.9853, 0.8297], ["N", 0.9531, 0.8968, 0.7718]]}, "definitions": "The barrier for holes is the channel's valence edge less the insulator's, and that for electrons is the insulator's conduction edge less the channel's. By our own rule, the glass's valence edge passes over one filled level for every 20 anions, which in oxides usually puts it 0.2 to 0.7 eV under the highest, and with nitrogen can put it further. Its conduction edge passes over up to as many empty levels that are spread over fewer than ten atoms.", "run_times": ["r²SCAN and HSE06 on the channel's crystal (8 atoms): 8 s on 16 vCPUs (Intel Xeon).", "melt, quench and vibrations of the glass with PET-MAD, 6 runs (94 atoms): 1,612 to 3,004 s each on 4 vCPUs (AMD EPYC).", "r²SCAN relaxation of the glass in the DFT code, 6 runs (94 atoms): 431 to 1,083 s each on 16 vCPUs (Intel Xeon).", "levels of the glass in the DFT code, once with HSE06 and twice with dielectric-dependent PBE0, 6 runs (94 atoms): 451 to 724 s each on 16 vCPUs (Intel Xeon).", "melt and quench of the insulator on the channel with PET-MAD, 10 runs (270 atoms): 1,192 to 2,024 s each on 16 vCPUs (AMD EPYC).", "r²SCAN relaxation of the stack in the DFT code, 10 runs (366 atoms): 416 to 1,172 s each on 16 vCPUs (Intel Xeon)."]}